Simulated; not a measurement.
{"formula": "LaGaO3", "space_group": "R-3c", "property": "barrier to an ion's migration", "of": {"ion": "O", "charge": -2, "mechanism": "vacancy", "path": "the easiest"}, "method": {"name": "r²SCAN in a supercell, on paths from nudged elastic bands in the learned potential PET-MAD", "program": "The DFT code, with UPET 0.3.1 and ASE 3.30 for the paths", "known_error": "For doubly charged ions in crystals without moments we have compared only four barriers with measurements, which plain r²SCAN missed by 0.1 to 0.3 eV, three of them too low."}, "notes": ["The barrier is the least energy, above the lowest form of one isolated vacancy, at which the hops that were found join into an endless path. The energy to make the vacancy, its binding to other defects, and zero-point motion are left out.", "The supercell has 80 atoms and repeats every 11.0 Å, with the crystal's lattice held. The vacancy is made by removing O²⁻, against a uniform background charge, so no polaron goes with it.", "The potential's own values come from structures that the learned potential PET-MAD relaxed and DFT didn't. The potential was trained on r²SCAN, and has no notion of charge.", "Fixed settings of the search for hops, unless a run says otherwise: BFGS relaxes the defect's forms to 0.015 eV/Å or for 150 steps, whichever comes first. A band starts with 5 to 9 images between its ends, and has springs of 1 eV/Å² and the improved tangent. FIRE moves it to 0.3 eV/Å or for 25 steps, and then, with its top image climbing and looser limits for the others, to 0.04 eV/Å or for 80 steps. A band that passes a resting place is split there. A top image that hasn't settled is then moved on its own, by BFGS. A hop is given up if its ends relax to other places, if over 0.12 eV/Å is left on its top image, or if an atom jumps over 2.2 Å between images. In a larger cell BFGS relaxes each form and saddle to 0.01 eV/Å or for 110 steps, with a saddle kept from moving along its band. Any band still running 120 minutes into the search is stopped, and so is any relaxation at 180 minutes.", "Fixed settings of DFT's correction of a hop: it takes up to 10 quasi-Newton steps, which start from the potential's force constants and move no atom over 0.2 Å. They end once the next is predicted to change the energy by under 0.02 eV, or 0.06 after the last that is allowed, and that change is added. A saddle whose first forces reach 0.15 eV/Å (rms) is also tested by a step off it.", "The remaining notes are on the crystal's structure and ground state.", "The gap in r²SCAN is typically 20 to 30% too narrow, by our tests."], "caution": "Some of these results are doubtful; see the notes after them.", "values": {"barrier_eV": 0.37, "path_crosses_the_crystal": "in the ab plane", "hops_calculated_in_DFT": [{"between": "two O sites", "length_Å": 2.83, "direction": "in the ab plane", "saddle_above_the_lowest_form_eV": 0.37}], "neighbours_of_the_moving_ion": {"at_the_limiting_saddle": "1 Ga at 1.81 Å and 2 La at 2.32 Å", "nearest_other_atom_there": "O at 2.70 Å", "nearest_Ga_there_had_they_not_moved": "1.66 Å", "nearest_Ga_when_it_is_on_its_lattice_site": "2 at 1.98 Å"}, "by_the_learned_potential_alone": {"barrier_without_size_correction_eV": 0.4, "energies_along_the_limiting_hop_without_size_correction_eV": [0.0, 0.07, 0.2, 0.4, 0.18, 0.0, 0.04, 0.04, 0.32, 0.2], "limiting_hop_bows_by_Å": 0.3}}, "structure": {"cell": {"a": 5.531, "c": 13.351}, "sites": [["La", "6a", 0, 0, 0.25], ["Ga", "6b", 0, 0, 0], ["O", "18e", 0.4389, 0, 0.25]], "relaxed_in": "r²SCAN", "starting_structure": "a calculated one from the Materials Project"}, "ground_state": {"method": "r²SCAN", "program": "dft", "energy_above_hull_meV_per_atom": 0, "magnetic_order": "none"}, "notes_on_the_results": {"notes": ["In PET-MAD the perfect supercell is slightly unstable: relaxed from small random shifts, its atoms end up to 0.36 Å from their sites, and its energy falls by 0.7 meV per atom, or 0.06 eV in all. The hops are those of the distorted supercell, with one of each kind standing for the rest.", "The barrier isn't corrected for the strain between the defect and its periodic copies, which is often worth 0.1 eV. The potential's correction, from a cell of 320 atoms (15.6 Å), wasn't applied, since its energies, on structures that it relaxed and DFT didn't, shift there against each other by up to 0.12 eV, which for an anion's vacancy may come from a change of its charge in the potential, and not from strain. By a sum over point charges, the charge's interaction with its copies makes the barrier too high by about 0.5 eV divided by the static permittivity, which wasn't calculated.", "In the potential, and before any correction for the cell's size, the limiting hop has a resting place on the way, 0.40 eV below the saddle.", "On the potential's vacancy and saddle, r²SCAN found forces of 0.12 eV/Å (rms). Relaxing them in r²SCAN moved atoms by up to 0.09 Å. That took 1 step for the vacancy and 1 step for the saddle.", "The limiting hop has another hump, at 0.32 eV in the potential, which DFT didn't calculate, so the barrier may be higher.", "Joining hops into one network in all three directions takes 0.50 eV, by a calculation that rests partly on structures which only the potential relaxed.", "In the supercell the potential has 0.40 eV for the saddle that limits its own easiest path, and on the same structures, with no atom moved, a second potential, PET-OMat, has 0.39 eV.", "The search follows a limited number of forms and hops, and can miss a lower path. Of 4 candidate hops, 3 were followed to a saddle."]}, "run_times": {"this_property": ["The learned potential PET-MAD, relaxations and nudged elastic bands for a vacancy's hops (79 atoms, at least 3 paths, minima and saddles relaxed again with 319 atoms): 18 min on 16 vCPUs (AMD EPYC).", "The learned potential PET-MAD, finite-difference Hessian to precondition DFT's steps, 2 runs (79 atoms): 1.8 min each on 4 vCPUs (AMD EPYC).", "r²SCAN single point, 4 runs (79 atoms, 1 k-point, charged cell): 22 to 32 s each on 4 vCPUs (AMD EPYC), summing to 1.8 min.", "Together these used 5.1 vCPU-hours."]}}